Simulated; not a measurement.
{"formula": "CsKUSe4", "space_group": "Cmcm", "property": "Bader charges", "method": {"name": "r²SCAN+rVV10, with Bader's analysis of the density", "program": "our DFT code", "known_error": "In our tests on over 100 crystals, our DFT code's and VASP's mean charges of an element differed by 0.01 e in the median, and by about 0.3 e at most, in perchlorates, where our DFT code's match a calculation with all the electrons."}, "notes": ["A Bader charge is not an oxidation state: in a salt it's usually smaller, and in an alloy it also counts how the atoms share the space.", "Our own script averages the atoms' charges, and gives any maximum of the density on a bond between two like atoms of a non-metal or metalloid to those atoms.", "The values leave out spin–orbit coupling.", "The remaining notes are on the crystal's structure and ground state.", "With spin–orbit coupling a gap in r²SCAN+rVV10 is usually too narrow, so it needn't be nearer the real one than the gap without."], "caution": "The crystal's structure or ground state is in some doubt; see the notes after the results.", "values": {"mean_charges_e": {"Cs": 0.8, "K": 0.86, "U": 1.96, "Se": -0.9}, "mean_basin_volumes_Å3": {"Cs": 38.5, "K": 24.8, "U": 18.5, "Se": 40.1}}, "structure": {"cell": {"a": 7.628, "b": 17.142, "c": 7.621}, "sites": [["Cs", "4c", 0, 0.1007, 0.25], ["K", "4c", 0, 0.3902, 0.25], ["U", "4c", 0, 0.7467, 0.25], ["Se", "4c", 0, 0.5949, 0.25], ["Se", "4c", 0, 0.8974, 0.25], ["Se", "8d", 0.25, 0.25, 0]], "relaxed_in": "r²SCAN+rVV10", "starting_structure": "a calculated one from the Alexandria database"}, "ground_state": {"method": "r²SCAN+rVV10", "program": "our DFT code", "energy_above_hull_meV_per_atom": 90, "magnetic_order": "none"}, "notes_on_the_results": {"notes": ["The basins leave out 3% of the cell, where the density is under 0.001 electrons per bohr³.", "The remaining notes are on the crystal's structure and ground state.", "In r²SCAN+rVV10, a gap as narrow as this crystal's is often half the real one, or less.", "Spin–orbit coupling takes the ground state's density of states at the Fermi level from 0.00 to 0.07 per eV per atom."]}, "run_times": {"this_property": ["Our DFT code, r²SCAN+rVV10 single point with Bader charges (14 atoms, 90 k-points): 27 s on 16 vCPUs (Intel Xeon)."]}}